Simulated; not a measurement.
{"formula": "Cs2IrBr4Cl2", "space_group": "I4/mmm", "property": "lattice thermal conductivity", "of": {"temperature_K": 300}, "method": {"name": "the phonons' Boltzmann equation with three-phonon, four-phonon and isotope scattering but none by electrons or spins, and wave-like tunnelling between branches, on forces from r²SCAN+rVV10", "program": "The DFT code, phono3py 4.13 and FourPhonon 1.3, with our own scripts for the force constants", "known_error": "In our test on six metals, against the lattice's part in published calculations that have the electrons' scattering, three came within 15% and three were about 2 to 4 times too high, and four carbides and nitrides that we checked for their high values were 4 to 9 times too high."}, "notes": ["Br and Cl are ordered here on sites with like surroundings, over which a real sample may mix them at random. The conductivity is the ordered model's. Scattering by disorder is left out, so the disordered alloy's may be several times lower, above all where it mixes unlike masses.", "The conductivity is a mean over directions, for the perfect lattice as it is at 0 K, whether or not that survives to this temperature.", "The force constants were fitted to the forces in 46 randomly displaced supercells, without the long-range forces of Born charges, which need a gap.", "The strongest bonds set the cubic forces' share, which says little of a loosely held atom.", "The carriers' medians are weighted by the heat that each mode carries, and that of the free path needn't be the product of the other two. These medians follow whichever modes still carry the heat, so more scattering can raise them.", "Branches are counted from the lowest at each wavevector.", "The phonons' mesh has 1,134 wavevectors, and a listed mode's share of the heat is that of all its equivalent wavevectors together. The modes nearest Γ also stand for the longer waves that the mesh misses, so their shares, and those of the lowest frequencies, depend on the mesh. The four-phonon rates are sampled at random, so the lifetime and share of a mode that is scattered mostly that way can be far off.", "Tunnelling between branches is in the conductivity, and is left out of the shares of the heat and of the medians.", "The heat capacity and the diffusivity too are the vibrations' alone.", "The supercells' electrons are smeared by 0.2 eV, which weakens any anomaly that comes from the Fermi surface.", "Wavevectors q are in the reciprocal axes of the conventional cell.", "The values leave out spin–orbit coupling.", "The remaining notes are on the crystal's structure and ground state.", "Without a U, r²SCAN+rVV10 can turn an insulating oxide or halide with moments into a metal.", "The magnetic orders were compared without spin–orbit coupling, which is strong on Ir, and can change which is lowest.", "r²SCAN+rVV10 can give a metal moments that are too large, or that the real one lacks, and can choose the wrong order."], "caution": "The crystal's structure or ground state is in some doubt; see the notes after the results.", "structure": {"cell": {"a": 7.269, "c": 10.709}, "sites": [["Cs", "4d", 0, 0.5, 0.25], ["Ir", "2a", 0, 0, 0], ["Br", "8h", 0.2413, 0.2413, 0], ["Cl", "4e", 0, 0, 0.2193]], "relaxed_in": "r²SCAN+rVV10", "starting_structure": "a calculated one from the Alexandria database"}, "values": {"conductivity_W_per_m_K": 0.59, "conductivity_by_axis_W_per_m_K": {"a": 0.59, "b": 0.59, "c": 0.61}, "isotopically_pure_conductivity_W_per_m_K": 0.6, "conductivity_in_100_nm_grains_W_per_m_K": 0.51, "frequency_below_which_heat_is_carried_in_100_nm_grains_cm-1": {"50%": 27, "90%": 61}, "percent_of_heat_by_the_lowest_three_branches_in_100_nm_grains": 83, "lattice_thermal_diffusivity_mm2_per_s": 0.47, "isochoric_heat_capacity_MJ_per_m3_K": 1.27, "heat_carriers": {"median_free_path_nm": 10, "median_speed_km_per_s": 1.2, "median_lifetime_ps": 7.9, "percent_of_heat_capacity_that_carries_half_the_heat": 1.8}, "frequency_below_which_heat_is_carried_cm-1": {"50%": 25, "90%": 57}, "percent_of_heat_by_frequency_cm-1": {"0 to 10": 11, "10 to 20": 24, "20 to 30": 29, "30 to 40": 19, "40 to 50": 5, "50 to 60": 3, "60 to 70": 3, "70 to 80": 1, "over 80": 5}, "percent_of_heat_by_branch": {"1": 26, "2": 27, "3": 33, "4": 1, "5": 1, "6": 2, "7 to 27": 10}, "modes_that_carry_the_most_heat": [{"branch": 3, "at": "q = (0, 0, 1/7)", "equivalent_wavevectors": 2, "frequency_cm-1": 10, "speed_km_per_s": 2.1, "lifetime_ps": 100, "percent_of_heat": 3.6}, {"branch": 3, "at": "q = (1/9, 0, 0)", "equivalent_wavevectors": 4, "frequency_cm-1": 12, "speed_km_per_s": 2.3, "lifetime_ps": 33, "percent_of_heat": 3.3}, {"branch": 3, "at": "q = (1/9, 0, 1/7)", "equivalent_wavevectors": 8, "frequency_cm-1": 16, "speed_km_per_s": 2.3, "lifetime_ps": 13, "percent_of_heat": 2.2}, {"branch": 2, "at": "q = (1/9, 0, 1/7)", "equivalent_wavevectors": 8, "frequency_cm-1": 8, "speed_km_per_s": 1.2, "lifetime_ps": 48, "percent_of_heat": 2.1}, {"branch": 3, "at": "q = (2/9, 1/9, 1/7)", "equivalent_wavevectors": 16, "frequency_cm-1": 27, "speed_km_per_s": 2.0, "lifetime_ps": 10, "percent_of_heat": 1.9}, {"branch": 3, "at": "q = (1/9, 1/9, 0)", "equivalent_wavevectors": 4, "frequency_cm-1": 15, "speed_km_per_s": 2.0, "lifetime_ps": 27, "percent_of_heat": 1.7}, {"branch": 3, "at": "q = (1/9, 1/9, 1/7)", "equivalent_wavevectors": 8, "frequency_cm-1": 19, "speed_km_per_s": 2.1, "lifetime_ps": 12, "percent_of_heat": 1.5}, {"branch": 3, "at": "q = (2/9, 0, 1/7)", "equivalent_wavevectors": 8, "frequency_cm-1": 26, "speed_km_per_s": 2.1, "lifetime_ps": 12, "percent_of_heat": 1.3}], "heat_capacity_weighted_anharmonic_linewidth_percent_of_frequency": 3.7, "cubic_forces_at_classical_thermal_displacements_percent_of_harmonic": 23, "four_phonon_percent_of_heat_carrying_phonons_scattering": 16, "tunnelling_percent_of_conductivity": 11}, "ground_state": {"method": "r²SCAN+rVV10", "program": "dft", "energy_above_hull_meV_per_atom": 1, "magnetic_order": "ferromagnetic", "kind_of_order_is_decided_in_this_method": false}, "notes_on_the_results": {"notes": ["The forces are those of the ferromagnetic state that was calculated, at 0 K. Its spins then have less symmetry than the crystal, so the fit averages the force constants over their domains, and misses the harmonic forces by 2.6%. Heat that the spins carry is left out, and so is their scattering of phonons. That scattering would lower the lattice's part, above all where the spins are disordered.", "In r²SCAN+rVV10 the crystal has no gap, or one of under 0.1 eV. Heat that electrons carry, which is most of a good metal's, is left out, and so is their scattering of phonons. In our test, InAs, InSb and black phosphorus, whose calculated gaps are under 0.1 eV, came within 13% of their measured conductivities. Cu, TiC and θ-TaN came within 15% of the lattice's part in published calculations that have that scattering, but W was 4 times as high. Al was about 2 to 3.5 times as high as published even without it. TiN, HfN, TaC and NbC, which were checked for their high values, were 4 to 9 times as high as published lattice parts.", "The conductivity would be 21% higher without four-phonon scattering, and 2% lower in the relaxation-time approximation.", "Our own correction for the longest sound waves, which phono3py's mesh samples poorly, gives 8% of the conductivity.", "The grains' walls are taken to scatter every phonon. The conductivity in grains includes 0.06 W/(m K) of tunnelling, which was calculated again with the walls' scattering added to the modes' widths.", "Tunnelling isn't calculated again for the mean values without four-phonon scattering and with one isotope of each element, but is held at 0.06 W/(m K).", "By the fitted force constants, the lowest optical mode at Γ is 47 cm⁻¹, with 67% of its kinetic energy on Cs and 31% on Br; and the lowest mode of the waves that double the cell, at q = (1/2, 0, 1/2), is 24 cm⁻¹, moving the atoms mostly perpendicular to c, with 41% of its kinetic energy on Br, 29% on Ir and 21% on Cs. Under 40 cm⁻¹ the fit can be off by tens of cm⁻¹, and can hide a weak instability. A mode can be low because its atoms are heavy, so these shares needn't show which atom is held most loosely.", "A separate calculation of its harmonic spectrum, by frozen waves, found no imaginary mode at its own wavevectors.", "The remaining notes are on the crystal's structure and ground state.", "The magnetic order is undecided, since the lowest states are too close to rank with confidence.", "A distortion to a lower symmetry strains the crystal by up to 0.3% and shifts atoms by up to 0.01 Å, which is averaged out in the structure that is given.", "Spin–orbit coupling takes the ground state's largest spin moment from 0.54 to 0.21 μB."]}, "run_times": {"this_property": ["Drawing of randomly displaced supercells: 1 s on 4 vCPUs (AMD EPYC).", "r²SCAN+rVV10 single point, 50 runs (spin-polarised): from 42 s (54 atoms, 16 k-points) to 8.3 min (90 atoms, 16 k-points) on 16 vCPUs, summing to 2.6 h.", "phono3py and FourPhonon, phonon Boltzmann transport with three-phonon scattering and randomly sampled four-phonon processes, after a fit of force constants to given forces (9 atoms, 1,134 three-phonon q-points): 2.6 min on 16 vCPUs (AMD EPYC).", "Together these used 42 vCPU-hours."]}}